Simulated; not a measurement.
{"formula": "Na2Mn2Se3", "space_group": "C2/c", "property": "orbital make-up of the electronic states", "method": {"name": "r²SCAN, with Löwdin's projections of the states", "program": "our DFT code", "known_error": "In our tests on 61 crystals, our DFT code and VASP agreed within 0.05 eV on a centre and 1 point on a share nine times in ten, but another choice of orbitals often changes a share by 10 to 60% of itself, and typically moves a centre by 0.1 eV, or by 0.3 for an early metal's d and 0.7 for a metal's p."}, "notes": ["Our DFT code projects the states on free atoms' orbitals, made orthogonal by Löwdin's method, and our own script averages over energy, so counts and shares are approximate.", "A shell's centre is the mean energy of the middle 80% of its filled states, over all its element's atoms, and its marks are the means around their 10% and 90% points. Its count includes its share of the bonds, so a formally empty shell has one too.", "Energies are from the valence-band top, and states are counted down to −12 eV, or −17 for Se 4p. A shell may have gaps between its marks, so its centre is a mean and needn't be a level. Weight in a distant band can pull a mark far out, and the centre too.", "The shares of the highest filled and the lowest empty state are means over any states that are degenerate with them. Those within 0.3 eV can differ, since a flatter band nearby can outweigh that state.", "The rest of the states lies in shells that aren't named, such as most elements' outer s, or in no orbital, as between the atoms. At the lowest empty state it is so large that the named shells are a poor description. Most metals' empty p shells aren't projected on, so their neighbours' counts and shares take in part of that weight.", "These states are calculated without spin–orbit coupling, which would split Se 4p.", "The remaining notes are on the crystal's structure and ground state.", "A non-collinear magnetic order, of which none was calculated, may be lower.", "r²SCAN can choose the wrong magnetic order, or give one to a crystal that really has none."], "caution": "The crystal's structure or ground state is in some doubt; see the notes after the results.", "values": {"filled_shells": {"Mn 3d": {"electrons_per_atom": 5.4, "centre_eV": -2.48, "lower_mark_eV": -3.7, "upper_mark_eV": -0.7}, "Se 4p": {"electrons_per_atom": 5.1, "centre_eV": -2.2, "lower_mark_eV": -3.9, "upper_mark_eV": -0.5}}, "shares_within_0.3_eV_of_the_valence_band_top_percent": {"Se 4p": 65, "Mn 3d": 32, "the rest": 3}, "shares_within_0.3_eV_of_the_conduction_band_bottom_percent": {"Mn 3d": 76, "Se 4p": 4, "the rest": 21}, "shares_of_the_highest_filled_state_percent": {"Se 4p": 68, "Mn 3d": 29, "the rest": 3}, "shares_of_the_lowest_empty_state_percent": {"Mn 3d": 19, "Se 4p": 1, "the rest": 79}}, "structure": {"cell": {"a": 15.432, "b": 13.788, "c": 7.181, "beta": 117.39}, "sites": [["Na", "4e", 0, 0.068, 0.25], ["Na", "4e", 0, 0.7819, 0.25], ["Na", "8f", 0.1062, 0.416, 0.6443], ["Mn", "8f", 0.1883, 0.2392, 0.2658], ["Mn", "8f", 0.2124, 0.0782, 0.7935], ["Se", "8f", 0.1099, 0.3842, 0.0486], ["Se", "8f", 0.1322, 0.2193, 0.5466], ["Se", "8f", 0.1499, 0.0757, 0.0703]], "relaxed_in": "r²SCAN", "starting_structure": "a calculated one from the Materials Project"}, "ground_state": {"method": "r²SCAN", "program": "our DFT code", "energy_above_hull_meV_per_atom": 0, "magnetic_order": "antiferromagnetic"}, "notes_on_the_results": {"notes": ["The remaining notes are on the crystal's structure and ground state.", "Without a U, the gap in r²SCAN of a compound with moments on an open d shell can be several times too narrow."]}, "run_times": {"this_property": ["Our DFT code, r²SCAN single point with density of states (56 atoms, 36 k-points, 128-point k-mesh for the density of states, spin-polarised): 19 min on 16 vCPUs (AMD EPYC)."]}}